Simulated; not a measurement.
{"formula": "InSb(P2O7)2", "space_group": "Pna2_1", "property": "effective masses", "method": {"name": "r²SCAN without spin–orbit coupling or phonons, as the bare bands' conductivity masses, averaged over each edge's carriers at 300 K", "program": "The DFT code and BoltzTraP2 26.3.1", "known_error": "We have no test on bands as narrow as its holes', whose masses depend strongly on the functional, and whose real carriers often hop as small polarons, while in our tests the electrons' masses of 12 semiconductors were 8% off HSE06's."}, "notes": ["A carrier's mass is the harmonic mean over directions.", "The distance to the next band is the least at one k-point, among the states within 0.1 eV of the edge.", "A density-of-states mass gives the effective density of states at 300 K, and can lie under the conductivity mass where a band isn't parabolic.", "Values are capped at 50 mₑ. A heavier mass is only rough, and the interpolation's noise can make it far too light.", "The remaining notes are on the crystal's structure and ground state.", "The gap in r²SCAN is typically 20 to 30% too narrow, by our tests."], "structure": {"cell": {"a": 7.955, "b": 16.154, "c": 7.999}, "sites": [["In", "4a", 0.0167, 0.1261, -0.0008], ["Sb", "4a", 0.0191, 0.3773, 0.5012], ["P", "4a", 0.0885, 0.5672, 0.6245], ["P", "4a", 0.0962, 0.8136, 0.897], ["P", "4a", 0.1064, 0.3294, 0.8858], ["P", "4a", 0.1252, 0.0753, 0.5965], ["O", "4a", 0.0053, 0.3216, 0.7183], ["O", "4a", 0.0206, 0.4101, 0.9675], ["O", "4a", 0.0194, 0.0042, 0.5418], ["O", "4a", 0.0346, 0.4244, 0.2741], ["O", "4a", 0.0547, 0.1586, 0.5108], ["O", "4a", 0.068, 0.2559, 0.9926], ["O", "4a", 0.0742, 0.7194, 0.8857], ["O", "4a", 0.1006, 0.855, 0.7317], ["O", "4a", 0.1279, 0.4746, 0.5991], ["O", "4a", 0.1428, 0.094, 0.7788], ["O", "4a", 0.1972, 0.567, 0.0174], ["O", "4a", 0.2126, 0.8519, 0.3611], ["O", "4a", 0.2433, 0.3297, 0.496], ["O", "4a", 0.2461, 0.6163, 0.637]], "relaxed_in": "r²SCAN", "starting_structure": "a calculated one from the Materials Project"}, "values": {"electron_mass_mₑ": 1.1, "electron_masses_by_direction_mₑ": {"along b": 1.0, "along c": 1.1, "along a": 1.1}, "electron_density_of_states_mass_mₑ": 1.0, "effective_density_of_conduction_states_at_300_K_per_cm3": 2.5e+19, "conduction_bottom_at": "Γ", "distance_to_the_next_conduction_band_eV": 0.1, "hole_mass_mₑ": 15, "hole_masses_by_direction_mₑ": {"along a": 6.9, "along b": 29, "along c": "over 50"}, "hole_density_of_states_mass_mₑ": 9.2, "effective_density_of_valence_states_at_300_K_per_cm3": 7e+20, "valence_top_at": "Γ", "distance_to_the_next_valence_band_eV": 0.0}, "ground_state": {"method": "r²SCAN", "program": "dft", "energy_above_hull_meV_per_atom": 0, "magnetic_order": "none"}, "notes_on_the_results": {"notes": ["Holes, whose edge lies at Γ: 6.87 mₑ along a, 29.2 along b and 65 along c, with a harmonic mean of 15.4. Their density-of-states mass, with all bands and valleys, is 9.17 mₑ. At the edge's own wavevector, the next band lies 0.05 eV lower. Among the states within 0.1 eV of the edge, that vertical distance falls to zero."]}, "run_times": {"this_property": ["r²SCAN single point with band energies, 7 runs (80 atoms, 8 k-points): from 18 s (bands at 1 k-point) to 9.1 min (bands at 320 k-points) on 16 vCPUs (AMD EPYC), summing to 22 min.", "BoltzTraP2, band interpolation and Boltzmann transport (80 atoms, 18 bands, 169 irreducible k-points): 12 s on 4 vCPUs (AMD EPYC).", "Together these used 6.0 vCPU-hours."]}}